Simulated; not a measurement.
{"formula": "Mg4GeSe6", "space_group": "Cc", "property": "refractive index and optical absorption", "method": {"name": "r²SCAN+rVV10 by independent particles, moved to HSE06's gap, without excitons, local fields, phonons or spin–orbit coupling", "program": "dft", "known_error": "In our tests on 54 crystals with direct gaps over 1.2 eV, it missed the refractive index measured below the gap by 3% on average, while Abbe numbers were about a quarter too high, and absorption near the edge was often only half the measured."}, "notes": ["The onsets share the error of HSE06's gap. In our tests on 150 semiconductors to which it gave 1 to 4 eV, HSE06 missed the measured gap by 0.3 eV on average, and was up to about 1 eV too narrow in ionic ones.", "The remaining notes are on the crystal's structure and ground state.", "The gap in r²SCAN+rVV10 is typically 20 to 30% too narrow, by our tests."], "caution": "Some of these results are doubtful; see the notes after them.", "structure": {"cell": {"a": 12.743, "b": 7.24, "c": 12.753, "beta": 110.14}, "sites": [["Mg", "4a", 0, 0.0903, 0], ["Mg", "4a", 0.135, 0.3245, 0.3515], ["Mg", "4a", 0.3235, 0.3864, 0.6931], ["Mg", "4a", 0.3465, 0.1138, 0.0046], ["Ge", "4a", 0.0702, 0.2198, 0.752], ["Se", "4a", 0.1197, 0.4801, 0.6715], ["Se", "4a", 0.1408, 0.0483, 0.2045], ["Se", "4a", 0.147, 0.2813, 0.9437], ["Se", "4a", 0.3234, 0.2403, 0.5078], ["Se", "4a", 0.3768, 0.2638, 0.1991], ["Se", "4a", 0.4527, 0.2785, 0.889]], "relaxed_in": "r²SCAN+rVV10", "starting_structure": "a calculated one from the Alexandria database"}, "values": {"refractive_index_at_long_wavelengths": 2.32, "electronic_permittivity": 5.38, "refractive_index_at_589_nm": 2.46, "refractive_index_at_589_nm_by_polarisation": {"nearly perpendicular to the ab plane": 2.43, "along b": 2.48, "at 7° from a": 2.48}, "birefringence_at_long_wavelengths": 0.034, "birefringence_at_589_nm": 0.047, "abbe_number": null, "onset_of_direct_absorption_at_1_per_μm_eV": 2.62, "onset_above_band_gap_eV": 0.58, "onset_of_direct_absorption_at_10_per_μm_eV": 3.74, "direct_absorption_at_589_nm_per_μm": 0.15, "efficiency_of_an_ideal_solar_cell_0.5_μm_thick_by_direct_absorption_percent": 10.5}, "ground_state": {"method": "r²SCAN+rVV10", "program": "dft", "energy_above_hull_meV_per_atom": 49, "magnetic_order": "none"}, "notes_on_the_results": {"notes": ["Every transition is moved up by 0.51 eV, which makes the least direct gap 2.04 eV, as in HSE06. That is also its band gap.", "The transition across r²SCAN+rVV10's least direct gap, at Γ, is weak: its Kane energy 2|p|²/m is 0.31 eV, as a mean over polarisations. The first transition at that point whose mean Kane energy is 1 eV or more lies 1.20 eV higher.", "Direct absorption that is under 1 per μm, but can still matter in a thick piece, begins at the least direct gap of 2.04 eV.", "Some polarisation reaches 1 per μm at 2.52 eV, and at 2.83 eV all of them do, a spread of 0.30 eV. The first polarisation lies at 6° from a and the last perpendicular to the ab plane, 83° apart.", "Up to 9 eV, the mean ε₂, smoothed by 0.1 eV, has a peak of 9.8 at 6.0 eV.", "Light of 589 nm lies above the direct gap, so the index there is the real part of a complex one, which we haven't tested and which can change fast with the wavelength. The mean index rises by 0.1164 from 656 to 486 nm, for an Abbe number of 12.6, which doesn't count, since the crystal absorbs at or near those wavelengths.", "Sunlight (AM1.5G) offers 13.7 mA/cm² above the band gap of 2.04 eV, of which a film 500 nm thick on a mirror, with no reflection at its front, absorbs 6.6. With only the radiative loss of a perfect absorber with that gap, a film's efficiency would be 10.5%."]}, "run_times": {"this_property": ["HSE06 single point with band energies (22 atoms, 24 k-points, bands at 3 k-points): 40 s on 32 vCPUs (AMD EPYC).", "r²SCAN+rVV10 single point with independent-particle optics (22 atoms, 32 k-points, 251 bands, k·p interpolation between the k-points): 49 s on 16 vCPUs (AMD EPYC).", "r²SCAN+rVV10 single point with independent-particle optics (22 atoms, 32 k-points, 1 k-point for the optics, 39 empty bands): 39 s on 16 vCPUs (AMD EPYC).", "Together these used 45 vCPU-minutes."]}}